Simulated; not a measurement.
{"formula": "AgScF5", "space_group": "Immm", "property": "band gap and magnetic moments under pressure", "method": {"name": "r²SCAN, from cells of slightly less and more volume with the shape and atoms relaxed, at 0 K", "program": "dft", "known_error": "In our tests of r²SCAN on nine mostly stiff crystals without moments, the gap's dE/d ln V was on average 1.0 eV from the measured one and its dE/dP 7 meV per GPa, though a soft crystal's error per GPa can be many times that, and those tests say nothing of a magnet's slopes."}, "notes": ["The remaining notes are on the crystal's structure and ground state.", "r²SCAN can choose the wrong magnetic order, or give one to a crystal that really has none."], "caution": "Some of these results are doubtful; see the notes after them.", "structure": {"cell": {"a": 3.98, "b": 6.66, "c": 8.072}, "sites": [["Ag", "2a", 0, 0, 0], ["Sc", "2c", 0.5, 0.5, 0], ["F", "2d", 0.5, 0, 0.5], ["F", "4h", 0, 0.3018, 0.5], ["F", "4i", 0, 0, 0.2506]], "relaxed_in": "r²SCAN", "starting_structure": "a calculated one from the Alexandria database"}, "values": {"gap_slope_with_pressure_meV_per_GPa": -3.7, "gap_slope_with_log_volume_eV": 0.29, "least_direct_gap_slope_with_log_volume_eV": 0.31, "log_moment_slope_with_log_volume": 0.05, "hydrostatic_bulk_modulus_GPa": 78.1}, "ground_state": {"method": "r²SCAN", "program": "dft", "energy_above_hull_meV_per_atom": 66, "band_gap_eV": 1.03, "magnetic_order": "antiferromagnetic"}, "notes_on_the_results": {"notes": ["With 2% less and more volume (steps of 0.02 in ln V), and the shape and atoms relaxed, in the same magnetic order, the pressure changes by +1.65 and −1.47 GPa, which is a bulk modulus of 78.1 GPa. Each 1% of volume changes a by 0.21%, b by 0.58% and c by 0.22%.", "The r²SCAN gap changes by −6 meV when squeezed and by +6 meV when stretched, so dE/d ln V is 0.29 eV and dE/dP is −3.7 meV per GPa.", "The least direct gap changes by −6 meV when squeezed and by +6 meV when stretched, so its dE/d ln V is 0.31 eV and its dE/dP is −4.0 meV per GPa.", "The integral of the spin density's size, which is 0.14 μB per atom, changes by −0.10% when squeezed and by +0.08% when stretched, so d ln m/d ln V is 0.05.", "A small strain leads to a lower energy, so the structure may be unstable, and these results are for it with its symmetry kept.", "A slope of under 1 eV in the volume is within the method's error, so even its sign is unsure.", "The remaining notes are on the crystal's structure and ground state.", "Without a U, the gap in r²SCAN of a compound with moments on an open d shell can be several times too narrow."]}, "run_times": {"this_property": ["r²SCAN relaxation in a fixed cell, 7 runs (14 atoms, 196 k-points, spin-polarised): from 11 s (1 step) to 27 s (4 steps) on 16 vCPUs (AMD EPYC), summing to 2.2 min.", "r²SCAN single point with band energies, 3 runs (14 atoms, 196 k-points, spin-polarised): from 9 s (bands at 49 k-points) to 15 s (bands at 62 k-points) on 16 vCPUs (AMD EPYC), summing to 37 s.", "Together these used 46 vCPU-minutes."]}}